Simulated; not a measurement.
{"formula": "Ta3NbRu2", "space_group": "Cmmm", "property": "plasma frequency and Fermi velocity", "method": {"name": "r²SCAN", "program": "The DFT code and BoltzTraP2 26.3.1", "known_error": "In our tests on 28 metals, its plasma frequencies missed the measured ones by 13% in the median and were mostly too high, most of all in the magnets Fe and FeSn, at 1.7 and 2.6 times the measured."}, "notes": ["BoltzTraP2 interpolated the bands from 342 irreducible k-points. The sums over the Fermi surface are at 300 K, without spin–orbit coupling. The plasma frequency is Drude's, unscreened. All electrons are taken to have one mean free path λ, which isn't calculated. Correlations that make electrons heavier are left out."], "values": {"plasma_frequency_eV": 4.17, "rms_fermi_velocity_1e5_m_per_s": 5.6, "resistivity_times_mean_free_path_1e-16_ohm_m2": 16.9, "lowest_plasma_frequency_eV": 3.65, "highest_plasma_frequency_eV": 4.49, "resistivity_times_mean_free_path_along_best_axis_1e-16_ohm_m2": 13.8, "resistivity_times_mean_free_path_along_worst_axis_1e-16_ohm_m2": 23.7}, "structure": {"cell": {"a": 4.514, "b": 13.656, "c": 3.176}, "sites": [["Ta", "2a", 0, 0, 0], ["Ta", "4i", 0, 0.3325, 0], ["Nb", "2c", 0.5, 0, 0.5], ["Ru", "4j", 0, 0.17, 0.5]], "relaxed_in": "r²SCAN", "starting_structure": "a calculated one from the Alexandria database"}, "ground_state": {"method": "r²SCAN", "program": "dft", "energy_above_hull_meV_per_atom": 0, "magnetic_order": "none"}, "notes_on_the_results": {"notes": ["The plasma frequency is 4.49 eV along a, 4.31 along c and 3.65 along b, with a root mean square of 4.17. On their own k-mesh, these sums have 0.35 states per eV and atom at the Fermi level.", "The resistivity times λ is 13.8 × 10⁻¹⁶ Ω m² along a, 15.9 along c and 23.7 along b, with a harmonic mean of 16.9."]}, "run_times": {"this_property": ["r²SCAN single point with band energies, 2 runs (6 atoms, 432 k-points): 10 s (bands at 140 k-points) and 19 s (bands at 320 k-points) on 4 vCPUs (AMD EPYC).", "r²SCAN single point with band energies (6 atoms, 432 k-points, bands at 342 k-points): 7 s on 16 vCPUs (AMD EPYC).", "BoltzTraP2, band interpolation and Boltzmann transport, 2 runs (6 atoms, 7 bands): 9 s (140 irreducible k-points) and 10 s (342 irreducible k-points) on 4 vCPUs (AMD EPYC).", "Together these used 5.1 vCPU-minutes."]}}